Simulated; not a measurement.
{"formula": "Bi2ZnSnO6", "space_group": "P2_1/c", "property": "spin–orbit splittings at the band edges", "method": {"name": "r²SCAN with spin–orbit coupling", "program": "dft", "known_error": "In our tests on 11 semiconductors with no atom heavier than tellurium, r²SCAN's split-off energies were typically 5% under the measured ones (in Carrier and Wei, arXiv:cond-mat/0403409), while its gaps are usually too narrow, and its spin splittings have had only one test against measurement (Sakano et al., arXiv:1205.3005)."}, "notes": ["The bands, and so the gap, were made self-consistent with spin–orbit coupling, with no atom moved.", "The crystal has an inversion, which with time reversal keeps every level twofold, so no band's spins are split.", "Coordinates of k are in the reciprocal axes of the conventional cell.", "The remaining notes are on the crystal's structure and ground state.", "With spin–orbit coupling a gap in r²SCAN is usually too narrow, so it needn't be nearer the real one than the gap without."], "values": {"r²SCAN_gap_without_the_coupling_eV": 3.35, "r²SCAN_gap_with_the_coupling_eV": 2.87, "valence_top_at": "near k = (0.2, 0.43, −0.24)", "conduction_bottom_at": "near k = (0.29, 0, 0.04)", "valence_spin_splitting_meV": 0, "valence_spin_splitting_coefficient_α_eV_Å": 0, "conduction_spin_splitting_meV": 0, "conduction_spin_splitting_coefficient_α_eV_Å": 0}, "structure": {"cell": {"a": 5.516, "b": 5.886, "c": 9.616, "beta": 124.58}, "sites": [["Bi", "4e", 0.2416, 0.0473, 0.751], ["Zn", "2a", 0, 0, 0], ["Sn", "2d", 0.5, 0, 0.5], ["O", "4e", 0.1352, 0.183, 0.4501], ["O", "4e", 0.2743, 0.6958, 0.4482], ["O", "4e", 0.3656, 0.036, 0.2506]], "relaxed_in": "r²SCAN", "starting_structure": "a calculated one from the Alexandria database"}, "ground_state": {"method": "r²SCAN", "program": "dft", "energy_above_hull_meV_per_atom": 72, "magnetic_order": "none"}, "notes_on_the_results": {"notes": ["Without the coupling, neither edge is a threefold level that lies clear of the other bands, so no split-off energy is given.", "The remaining notes are on the crystal's structure and ground state.", "Without spin–orbit coupling, a wide gap in r²SCAN of an oxide of Bi is typically within about 10% of the measured edge of absorption."]}, "run_times": {"this_property": ["r²SCAN+SOC single point with band energies (20 atoms, 36 k-points, with a search for the band edges over many further k-points): 16 s on 16 vCPUs (AMD EPYC)."]}}